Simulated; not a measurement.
{"formula": "V2MoGe6", "space_group": "C222", "property": "relaxed structure and formation energy", "method": {"name": "r²SCAN", "program": "dft", "known_error": "On magnetic metals in our tests, it missed measured formation enthalpies by 0.08 eV per atom and volumes by 2% on average. Its competing phases and elements may have used any of our builds. Put on one zero, their energies agreed within 0.13 meV per atom in nine of ten, but about one magnetic run in fifty ended in another state."}, "notes": ["A learned potential took the relaxation's first steps, and DFT finished it. No distortion of lower symmetry was looked for, except any that an order of spins or orbitals brings, so the crystal may be unstable against one.", "The hull is built from a list of measured and predicted phases of these elements, in the same method. Most of those were relaxed by a learned potential and then loosely by DFT, which in a few left the potential's cell as it was.", "In our tests the cohesive energies of 22 transition metals missed by 0.4 eV per atom on average, and a compound carries its elements' errors in proportion.", "The states at the Fermi level are averaged over about 0.1 eV.", "A label such as Ge1 counts that element's sites, in the structure's order.", "The formation energy is relative to bcc V, bcc Mo and diamond Ge.", "Our list of phases has no other structure of this formula, so none was compared.", "r²SCAN can give a metal moments that are too large, or that the real one lacks, and can choose the wrong order."], "caution": "Some of these results are doubtful; see the notes after them.", "values": {"formation_energy_eV_per_atom": -0.11, "energy_above_hull_meV_per_atom": 88, "cohesive_energy_eV_per_atom": 4.36, "band_gap_eV": 0.0, "states_at_fermi_level_per_eV_per_atom": 0.28, "unenhanced_sommerfeld_coefficient_mJ_per_K2_per_mol_of_atoms": 0.67, "density_g_per_cm3": 7.94, "volume_Å3_per_atom": 14.73, "magnetic_order": "antiferromagnetic", "kind_of_order_is_decided_in_this_method": false, "net_moment_μB_per_formula_unit": 0.0, "dimensions_of_bonding": 3, "is_polar": false, "nearest_neighbours_Å": {"Ge–Ge": 2.58, "V–Ge": 2.6, "Mo–Ge": 2.63}, "neighbours": {"V": "10 Ge at 2.60 to 2.80 Å, 2 Mo at 3.26 Å and 2 V at 3.27 Å", "Mo": "10 Ge (4 at 2.63, 2 at 2.77 and 4 at 2.78 Å) and 4 V at 3.26 Å", "Ge1": "2 V at 2.60 Å, 5 Ge (2 at 2.61, 2 at 2.77 and 1 at 2.79 Å) and 3 Mo (1 at 2.77 and 2 at 2.78 Å)", "Ge2": "5 Ge at 2.58 to 2.82 Å, 4 V at 2.60 to 2.80 Å and 1 Mo at 2.63 Å"}, "lowest_mixture_of_other_formulas": [{"formula": "V5Ge3", "space_group": "I4/mcm", "share_of_atoms": 0.356, "formation_energy_eV_per_atom": -0.422, "structure_is_from": "the Materials Project"}, {"formula": "MoGe2", "space_group": "Pnma", "share_of_atoms": 0.333, "formation_energy_eV_per_atom": -0.144, "structure_is_from": "the Materials Project"}, {"formula": "Ge", "share_of_atoms": 0.311}], "energy_above_that_mixture_meV_per_atom": 88}, "structure": {"cell": {"a": 4.815, "b": 8.317, "c": 6.621}, "sites": [["V", "4k", 0.25, 0.25, 0.6675], ["Mo", "2a", 0, 0, 0], ["Ge", "4g", 0, 0.3325, 0], ["Ge", "8l", 0.2447, 0.4164, 0.3359]], "relaxed_in": "r²SCAN", "before_relaxation": {"source": "a calculated one from the Alexandria database", "space_group": "C222", "cell": {"a": 4.841, "b": 8.385, "c": 6.653}, "sites": [["V", "4k", 0.25, 0.25, 0.6665], ["Mo", "2a", 0, 0, 0], ["Ge", "4g", 0, 0.3325, 0], ["Ge", "8l", 0.247, 0.4159, 0.3363]]}}, "notes_on_the_results": {"notes": ["The magnetic order is undecided, since the lowest states are too close to rank with confidence.", "It has no gap, as the valence and conduction bands overlap, by at least 0.53 eV."]}, "run_times": {"relaxation_and_ground_state": ["The learned potential PET-OMat, first guess at the structure, which DFT may not use (9 atoms): 9 s on 4 vCPUs (AMD EPYC).", "r²SCAN single point, 5 runs (9 atoms): from 13 s (240 k-points, light settings) to 27 s (288 k-points, spin-polarised, light settings) on 4 vCPUs (AMD EPYC), summing to 1.7 min.", "r²SCAN single point, 10 runs (spin-polarised): from 14 s (18 atoms, 120 k-points, light settings) to 48 s (18 atoms, 336 k-points) on 16 vCPUs (AMD EPYC), summing to 4.3 min.", "r²SCAN relaxation, 2 runs (spin-polarised): 24 s (9 atoms, 320 k-points, 6 steps) and 30 s (18 atoms, 144 k-points, 4 steps) on 16 vCPUs (AMD EPYC).", "r²SCAN single point (9 atoms, 240 k-points, spin-polarised, light settings): 6.0 min on 4 vCPUs (AMD EPYC).", "r²SCAN single point (18 atoms, 120 k-points, spin-polarised, light settings): 51 s on 16 vCPUs (AMD EPYC).", "r²SCAN single point with band energies, 2 runs (18 atoms, 336 k-points, spin-polarised): 52 s (bands at 21 k-points) and 1.7 min (bands at 176 k-points) on 16 vCPUs (AMD EPYC).", "Together these used 2.8 vCPU-hours."]}}